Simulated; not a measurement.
{"formula": "Ag4Au3In", "space_group": "C2/m", "property": "Bader charges", "method": {"name": "r²SCAN, with Bader's analysis of the density", "program": "our DFT code", "known_error": "In our tests on over 100 crystals, our DFT code's and VASP's mean charges of an element differed by 0.01 e in the median, and by about 0.3 e at most, in perchlorates, where our DFT code's match a calculation with all the electrons."}, "notes": ["Sites are numbered by element in the order of the structure's list, and are given only where an element's atoms differ by 0.05 e or more.", "A Bader charge is not an oxidation state: in a salt it's usually smaller, and in an alloy it also counts how the atoms share the space.", "Our own script averages the atoms' charges, and gives any maximum of the density on a bond between two like atoms of a non-metal or metalloid to those atoms.", "Electrons between the atoms, as in an electride, count as an atom's unless the density has a maximum there.", "The values leave out spin–orbit coupling."], "structure": {"cell": {"a": 19.161, "b": 3.024, "c": 4.957, "beta": 92.89}, "sites": [["Ag", "4i", 0.1273, 0, 0.3768], ["Ag", "4i", 0.3733, 0, 0.1221], ["Au", "2a", 0, 0, 0], ["Au", "4i", 0.2498, 0, 0.7503], ["In", "2d", 0, 0.5, 0.5]], "relaxed_in": "r²SCAN", "starting_structure": "a calculated one from the Alexandria database"}, "values": {"mean_charges_e": {"Ag": 0.08, "Au": -0.29, "In": 0.57}, "charges_of_unlike_sites_e": {"Ag1": 0.04, "Ag2": 0.11, "Au1": -0.51, "Au2": -0.18}, "mean_basin_volumes_Å3": {"Ag": 17.0, "Au": 19.5, "In": 17.2}}, "ground_state": {"method": "r²SCAN", "program": "our DFT code", "energy_above_hull_meV_per_atom": 54, "magnetic_order": "none"}, "run_times": {"this_property": ["Our DFT code, r²SCAN single point with Bader charges (8 atoms, 640 k-points): 13 s on 16 vCPUs (AMD EPYC)."]}}